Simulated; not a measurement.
{"formula": "Ca2PdAuP2", "space_group": "P-6m2", "property": "plasma frequency and Fermi velocity", "method": {"name": "r²SCAN", "program": "The DFT code and BoltzTraP2 26.3.1", "known_error": "In our tests on 28 metals, its plasma frequencies missed the measured ones by 13% in the median and were mostly too high, most of all in the magnets Fe and FeSn, at 1.7 and 2.6 times the measured."}, "notes": ["BoltzTraP2 interpolated the bands from 864 irreducible k-points. The sums over the Fermi surface are at 300 K, without spin–orbit coupling. The plasma frequency is Drude's, unscreened. All electrons are taken to have one mean free path λ, which isn't calculated. Correlations that make electrons heavier are left out."], "caution": "Some of these results are doubtful; see the notes after them.", "structure": {"cell": {"a": 4.15, "c": 8.194}, "sites": [["Ca", "2g", 0, 0, 0.2407], ["Pd", "1c", "1/3", "2/3", 0], ["Au", "1f", "2/3", "1/3", 0.5], ["P", "1d", "1/3", "2/3", 0.5], ["P", "1e", "2/3", "1/3", 0]], "relaxed_in": "r²SCAN", "starting_structure": "a calculated one from the Open Quantum Materials Database"}, "values": {"plasma_frequency_eV": 4.13, "rms_fermi_velocity_1e5_m_per_s": 8.89, "resistivity_times_mean_free_path_1e-16_ohm_m2": 25.9, "lowest_plasma_frequency_eV": 0.2, "highest_plasma_frequency_eV": 5.05, "resistivity_times_mean_free_path_along_best_axis_1e-16_ohm_m2": 17.3, "resistivity_times_mean_free_path_along_worst_axis_1e-16_ohm_m2": null}, "ground_state": {"method": "r²SCAN", "program": "dft", "energy_above_hull_meV_per_atom": 0, "magnetic_order": "none"}, "notes_on_the_results": {"notes": ["The plasma frequency is 5.05 eV in the ab plane and 0.20 along c, with a root mean square of 4.13. On their own k-mesh, these sums have 0.17 states per eV and atom at the Fermi level.", "The resistivity times λ is 17.3 × 10⁻¹⁶ Ω m² in the ab plane and 7800 along c, with a harmonic mean of 25.9. A product of over 999 isn't given as a value, since it is only rough, and the k-mesh's noise can make it far too low.", "A plasma frequency under 0.2 eV may be mostly the k-mesh's noise."]}, "run_times": {"this_property": ["r²SCAN single point with band energies, 2 runs (6 atoms, 500 k-points): 17 s (bands at 64 k-points) and 24 s (bands at 150 k-points) on 4 vCPUs (AMD EPYC).", "r²SCAN single point with band energies, 5 runs (6 atoms, 500 k-points): from 10 s (bands at 312 k-points) to 20 s (bands at 320 k-points) on 16 vCPUs (AMD EPYC), summing to 88 s.", "BoltzTraP2, band interpolation and Boltzmann transport, 4 runs (6 atoms, 4 bands): from 7 s (150 irreducible k-points) to 11 s (864 irreducible k-points) on 4 vCPUs (AMD EPYC), summing to 35 s.", "Together these used 29 vCPU-minutes."]}}